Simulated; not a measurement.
{"formula": "V3RuRh2", "space_group": "Cmmm", "property": "Bader charges", "method": {"name": "r²SCAN, with Bader's analysis of the density", "program": "our DFT code", "known_error": "In our tests on over 100 crystals, our DFT code's and VASP's mean charges of an element differed by 0.01 e in the median, and by about 0.3 e at most, in perchlorates, where our DFT code's match a calculation with all the electrons."}, "notes": ["Sites are numbered by element in the order of the structure's list, and are given only where an element's atoms differ by 0.05 e or more.", "A range is over the atoms of one site, which the magnetic order or its distortion makes unlike.", "A Bader charge is not an oxidation state: in a salt it's usually smaller, and in an alloy it also counts how the atoms share the space.", "Our own script averages the atoms' charges, and gives any maximum of the density on a bond between two like atoms of a non-metal or metalloid to those atoms.", "Electrons between the atoms, as in an electride, count as an atom's unless the density has a maximum there.", "The remaining notes are on the crystal's structure and ground state.", "r²SCAN can give a metal moments that are too large, or that the real one lacks, and can choose the wrong order."], "caution": "The crystal's structure or ground state is in some doubt; see the notes after the results.", "structure": {"cell": {"a": 3.948, "b": 11.828, "c": 6.974}, "sites": [["V", "4k", 0, 0, 0.2477], ["V", "8n", 0, 0.3317, 0.2446], ["Ru", "4i", 0, 0.1647, 0], ["Rh", "2b", 0.5, 0, 0], ["Rh", "2c", 0.5, 0, 0.5], ["Rh", "4j", 0, 0.1666, 0.5]], "relaxed_in": "r²SCAN", "starting_structure": "a calculated one from the Alexandria database"}, "values": {"mean_charges_e": {"V": 1.07, "Ru": -1.05, "Rh": -1.08}, "charges_of_unlike_sites_e": {"V1": 1.07, "V2": {"from": 1.04, "to": 1.1}, "Rh1": -1.14, "Rh2": -1.07, "Rh3": -1.06}, "mean_basin_volumes_Å3": {"V": 9.7, "Ru": 17.3, "Rh": 17.4}}, "ground_state": {"method": "r²SCAN", "program": "our DFT code", "energy_above_hull_meV_per_atom": 72, "magnetic_order": "antiferromagnetic"}, "notes_on_the_results": {"notes": ["The remaining notes are on the crystal's structure and ground state.", "A non-collinear magnetic order, of which none was calculated, is likely to be lower.", "In its magnetic order, a distortion strains the crystal by up to 0.2% and shifts atoms by up to 0.08 Å, which is averaged out in the structure that is given."]}, "run_times": {"this_property": ["Our DFT code, r²SCAN single point with Bader charges (24 atoms, 320 k-points, spin-polarised): 92 s on 16 vCPUs (AMD EPYC)."]}}